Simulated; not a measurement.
{"fragment": "Rh(PF3)3", "formula": "RhP3F9", "face": "MnP-type RhSi(011)", "about": "Part of a network of reactions for the thermal atomic layer deposition of RhSi on itself. The slab was cut from the crystal at rev-vdW-DF2's lattice (a = 5.570, b = 3.107, c = 6.393 Å), and is 7.0 Å thick, with its lowest 50% of atoms held and Si outermost. In rev-vdW-DF2 it had the lowest surface energy of 38 endings of 9 low-index faces that aren't polar, each in its smallest cell, at chemical potentials midway between those of the film's equilibria with its two neighbouring solids. In rev-vdW-DF2's tests of this slab with Cl, CO and an adatom, a finer k-mesh than the energies' moved an energy of adsorption by up to 0.02 eV (1.2%), and more held layers by 0.05 eV (3.8%), where the percentages are of those energies' mean size. The film is taken to be this form of the crystal, though it may grow in another, or be amorphous.", "method": "Plane-wave PAW DFT. rev-vdW-DF2 made the structures and vibrations, from starts that learned potentials proposed, and r²SCAN+rVV10, optB88-vdW and RPBE are single points on those structures. optB88-vdW is close kin to rev-vdW-DF2, so their agreement shows little, and RPBE has no dispersion, so it binds large fragments too weakly. A star marks what is adsorbed. Each fragment is alone in its cell on a clean face, where a film that grows is crowded and rough. Energies are electronic, with no zero-point energy unless they say so. The slab is Rh48Si48, with its lowest 48 atoms held, in a cell of 1.58 nm² by 25 Å, with a dipole correction. Its k-mesh is 2×2 shifted for structures and 2×2 shifted for energies, which are extrapolated from a Gaussian smearing of 0.2 eV. Each energy had a search for lower electronic states. rev-vdW-DF2's also tested for a magnet, and the other methods have spin only where it found one. Free molecules and solids were relaxed in rev-vdW-DF2 too, in cells and meshes of their own, and each method has one cutoff for them and the slab. Atoms count as bonded within 1.22 times the sum of their covalent radii plus 0.1 Å, and hollows of different stacking aren't told apart. Wavenumbers are with the slab held still, so by the reduced mass the stretch of a bond to one of its atoms is too low, by up to about half where that atom is much the lighter.", "search": "The learned potential PET-MAD relaxed 112 starts, which were made by docking it at random sites. It then tried 96 changes to the lowest. Another learned potential relaxed 144 more starts. DFT relaxed 4 of the proposed structures.", "known_errors": ["Against 9 binding energies of H, O and small molecules on Ru, Rh and Ir, derived from measurements, the mean absolute error was 0.33 eV (29% of the mean size) in rev-vdW-DF2, 0.49 (43%) in r²SCAN+rVV10, 0.33 (29%) in optB88-vdW and 0.29 (25%) in RPBE. In rev-vdW-DF2, all of them were too strong. RPBE's error is mostly that of NH₃ and two alkanes, which it binds too weakly or not at all. In rev-vdW-DF2, 7 differences between them of over 0.2 eV (0.61 on average) were 25% off, and 100% had the right sign. So rev-vdW-DF2 missed our pass mark (0.2 eV and 25%, with differences under 50% off and 85% right in sign). Trends between faces are barely tested. No measured case had a halogen, a precursor or a large ligand, or was on Mo or a compound.", "In all 26 whole reactions that were checked against tabulated enthalpies (of metal halides, carbonyls and RuO₄), all four methods put the way from the gaseous precursor to the film too far uphill, by a mean 1.6 to 1.9 eV a molecule (47% to 57% of the mean size). Their spread doesn't show this error, and how it's shared among the steps is unknown.", "A random 75 early fragments were searched again, about three times as hard and from another seed. In rev-vdW-DF2 that found a state over 0.1 eV lower (3% of a mean formation energy) in 6 of them, by at most 0.8 eV. The larger ones among them had had about 50 to 65 starts on PET-MAD, where later ones have 112."], "first_starts_that_became_something_else_on_PET-MAD": {"Rh(PF2)(PF3)2* + F*": 40, "Rh(PF2)2(PF3)* + 2 F*": 11, "Rh(PF)(PF3)2* + 2 F*": 3, "Rh(PF2)F(PF3)2*": 3, "others": 11}, "formation_energy_eV": {"reaction": "Rh(solid) + 9 HF(g) + 3 PH3(g) → Rh(PF3)3* + 9 H2(g)", "rev-vdW-DF2": -7.9, "r²SCAN+rVV10": -8.91, "optB88-vdW": -8.38, "RPBE": -5.39, "range": "3.52 eV, 46% of their mean size (1.01 eV without RPBE)", "signs": "agree"}, "in_rev-vdW-DF2": {"bonded": "Rh to 2 Rh and 2 Si", "bonds_to_the_slab_Å": {"Rh1–Si(s)": [2.49, 2.53], "Rh1–Rh(s)": [2.92, 2.92]}, "own_bonds_Å": {"Rh1–P3": 2.23, "F2–P3": 1.58, "P3–F4": 1.59, "P3–F5": 1.58, "Rh1–P7": 2.23, "F6–P7": 1.58, "P7–F8": 1.58, "P7–F9": 1.58, "Rh1–P11": 2.24, "F10–P11": 1.58, "P11–F12": 1.58, "P11–F13": 1.58}, "bader_charge_e": -0.31, "bader_charges_e": {"Rh1": -0.34, "F2": -0.81, "P3": 2.41, "F4": -0.79, "F5": -0.81, "F6": -0.8, "P7": 2.4, "F8": -0.79, "F9": -0.81, "F10": -0.79, "P11": 2.4, "F12": -0.8, "F13": -0.81}, "work_function_eV": {"clean": 4.84, "with_it": 5.05}, "d_band_centre_of_the_bonded_atoms_when_clean_eV": -2.06, "largest_move_of_a_slab_atom_Å": 0.1, "wavenumbers_cm-1": "16 28 35 37 39 45 52 56 73 84 86 121 159 170 176 188 199 202 244 262 272 327 333 347 351 359 367 473 476 491 785 790 803 810 814 822 829 831 857", "poses_and_their_eV_above_it_on_the_structures_mesh": [["Rh to 2 Rh and 2 Si", 0.0], ["Rh to 2 Rh and 2 Si", 0.02], ["Rh to 2 Rh and 2 Si", 0.07]], "structure_Å": "Rh1 0.00 0.00 1.84; F2 -2.14 2.46 2.59; P3 -1.81 0.92 2.76; F4 -1.81 0.90 4.34; F5 -3.26 0.33 2.57; F6 -1.16 -2.86 3.11; P7 0.11 -1.94 2.93; F8 0.47 -1.82 4.46; F9 1.16 -3.05 2.56; F10 1.98 0.58 4.36; P11 1.66 1.06 2.89; F12 1.57 2.60 3.20; F13 3.15 1.03 2.35; Rh(s) 1.10 -0.38 -0.85; Rh(s) -1.53 0.58 -0.59; Si(s) -0.82 -1.59 0.10; Si(s) 0.48 1.77 0.09"}, "run_times": ["a search for a fragment's poses with the learned potential PET-MAD (109 atoms): 846 s on 16 vCPUs (AMD EPYC).", "relaxations with a learned potential, and not DFT (109 atoms): 28 s on one shared H100.", "rev-vdW-DF2 relaxation of a slab, 5 runs (96 to 109 atoms): 34 to 303 s each on 16 vCPUs (AMD EPYC).", "rev-vdW-DF2 single point on a slab, with a search for lower electronic states, 3 runs (96 to 109 atoms): 30 to 376 s each on 16 vCPUs (AMD EPYC, Intel Xeon).", "r²SCAN+rVV10 single point on a slab, with a search for lower electronic states, 2 runs (96 to 109 atoms): 138 to 159 s each on 16 vCPUs (AMD EPYC).", "optB88-vdW single point on a slab, with a search for lower electronic states, 2 runs (96 to 109 atoms): 26 to 71 s each on 16 vCPUs (AMD EPYC).", "RPBE single point on a slab, with a search for lower electronic states, 2 runs (96 to 109 atoms): 19 to 71 s each on 16 vCPUs (AMD EPYC, Intel Xeon).", "rev-vdW-DF2 force constants of an adsorbate by finite differences in the DFT code, 3 runs (109 atoms): 659 to 733 s each on 16 vCPUs (AMD EPYC, Intel Xeon)."]}